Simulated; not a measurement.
{"series": "Sr on Pb's site in different crystals", "what_changes": "the host, in order of its band gap", "about": "These values are gathered from the members' own records, and the series may have further members that aren't given here. A pair of members is compared in the methods that have both. The methods disagree on it if two put it in opposite orders, each by more than any stated margin, and it's otherwise too close to tell if one is within that margin. Signs are counted likewise. A percentage is null where the mean size is within the margin. Agreement between methods doesn't show that they're right.", "quantities": [{"quantity": "formation energy from the elements at 0 K, with the Fermi level in mid-gap, in eV", "methods_and_checks": ["The guest comes from its element at 0 K, and any atom that it replaces returns to its own, so no compound limits their chemical potentials. The Fermi level is in the middle of HSE06's gap, and each method has its own lowest charge there. The elements have r²SCAN's structures and magnetic orders in each method, but for weak moments and moves worth under 0.05 eV, and any change that r²SCAN found in a larger supercell is added in each. Unless it's noted otherwise, the r²SCAN and rev-vdW-DF2 values are VASP's, shifted by our DFT code's difference from it on single points in r²SCAN. The HSE06 value comes from the same code and supercells as its levels, with no dispersion forces. The rev-vdW-DF2 value comes from single points in VASP on r²SCAN's structures and spins, at each charge within 0.5 eV of the lowest in r²SCAN. HSE06's and rev-vdW-DF2's formation energies haven't been checked against measurements."], "members": [{"member": "PbSe (Fm-3m)", "r²SCAN+rVV10": -3.33, "HSE06": -3.24, "rev-vdW-DF2": -3.07}, {"member": "PbS (Fm-3m)", "r²SCAN+rVV10": -3.57, "HSE06": -3.51, "rev-vdW-DF2": -3.35}, {"member": "PbTiO3 (P4mm)", "r²SCAN": -4.41, "HSE06": -4.45, "rev-vdW-DF2": -4.29}, {"member": "Pb2ZrTiO6 (R3m)", "r²SCAN": -4.35, "HSE06": -4.39, "rev-vdW-DF2": -4.23}, {"member": "PbZrO3 (Pbam)", "note": "The host is probably unstable at 0 K.", "r²SCAN": -4.36, "rev-vdW-DF2": -4.23}], "agreement": {"margin": 0.1, "all methods": {"on_each_member's_sign": {"agree": 5, "disagree": 0}, "on_each_pair's_order": {"agree": 5, "disagree": 0, "too_close_to_tell": 3}}, "HSE06 against rev-vdW-DF2": {"on_each_member's_sign": {"agree": 4, "disagree": 0}, "on_each_pair's_order": {"agree": 5, "disagree": 0, "too_close_to_tell": 1}, "mean_difference": -0.162, "mean_absolute_difference_as_percent_of_the_mean_size": 4.4, "mean_absolute_difference_in_changes_between_members_as_percent_of_their_mean_size": 0.7}, "r²SCAN against rev-vdW-DF2": {"on_each_member's_sign": {"agree": 3, "disagree": 0}, "on_each_pair's_order": {"agree": 0, "disagree": 0, "too_close_to_tell": 3}, "mean_difference": -0.123, "mean_absolute_difference_as_percent_of_the_mean_size": 2.9, "mean_absolute_difference_in_changes_between_members_as_percent_of_their_mean_size": null}, "r²SCAN+rVV10 against rev-vdW-DF2": {"on_each_member's_sign": {"agree": 2, "disagree": 0}, "on_each_pair's_order": {"agree": 1, "disagree": 0}, "mean_difference": -0.24, "mean_absolute_difference_as_percent_of_the_mean_size": 7.5, "mean_absolute_difference_in_changes_between_members_as_percent_of_their_mean_size": 14.3}}}]}